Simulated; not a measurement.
{"formula": "Ra2La2Cu2Ti2O11", "space_group": "P4/mmm", "property": "refractive index and optical absorption", "method": {"name": "r²SCAN by independent particles, moved to HSE06's gap, without excitons, local fields, phonons or spin–orbit coupling", "program": "dft", "known_error": "We have no test on magnets, and in our tests on 54 other crystals with direct gaps over 1.2 eV, it missed the refractive index measured below the gap by 3% on average."}, "notes": ["The onsets share the error of HSE06's gap. In our tests on nine magnetic oxides of copper, HSE06's gap was always wider than the measured one, by 1.4 eV on average.", "The remaining notes are on the crystal's structure and ground state.", "Nearly all the compounds of Ra from which the hull is built are copies of like elements' compounds, so a missing competing phase is likelier than usual.", "r²SCAN can choose the wrong magnetic order, or give one to a crystal that really has none."], "caution": "Some of these results are doubtful; see the notes after them.", "structure": {"cell": {"a": 3.946, "c": 16.209}, "sites": [["Ra", "2g", 0, 0, 0.2637], ["La", "1a", 0, 0, 0], ["La", "1b", 0, 0, 0.5], ["Cu", "2h", 0.5, 0.5, 0.393], ["Ti", "2h", 0.5, 0.5, 0.1242], ["O", "1c", 0.5, 0.5, 0], ["O", "2h", 0.5, 0.5, 0.2379], ["O", "4i", 0, 0.5, 0.1123], ["O", "4i", 0, 0.5, 0.403]], "relaxed_in": "r²SCAN", "starting_structure": "a guess, made by putting other elements into another crystal's structure, with its cell estimated from like compounds, by learned potentials and a fit to DFT's volumes"}, "values": {"refractive_index_at_long_wavelengths": 2.27, "electronic_permittivity": 5.14, "refractive_index_at_589_nm": 2.41, "refractive_index_at_589_nm_by_polarisation": {"across c": 2.52, "along c": 2.17}, "birefringence_at_long_wavelengths": 0.22, "birefringence_at_589_nm": 0.347, "abbe_number": 9.0, "onset_of_direct_absorption_at_1_per_μm_eV": 3.16, "onset_above_band_gap_eV": 0.6, "onset_of_direct_absorption_at_10_per_μm_eV": 3.22, "direct_absorption_at_589_nm_per_μm": 0, "efficiency_of_an_ideal_solar_cell_0.5_μm_thick_by_direct_absorption_percent": 2.5}, "ground_state": {"method": "r²SCAN", "program": "dft", "energy_above_hull_meV_per_atom": 0, "magnetic_order": "antiferromagnetic"}, "notes_on_the_results": {"notes": ["Every transition is moved up by 1.99 eV, which makes the least direct gap 3.04 eV, as in HSE06. The band gap in HSE06 is 2.56 eV, and without phonons nothing is absorbed between the two.", "The transition across r²SCAN's least direct gap is forbidden or nearly so: its Kane energy 2|p|²/m is under 0.01 eV. The first transition at that point whose mean Kane energy is 1 eV or more lies 1.50 eV higher.", "The polarisations' onsets lie close together: their spread, from where one reaches 1 per μm to where all do, is 0.01 eV.", "Up to 10 eV, the mean ε₂, smoothed by 0.1 eV, has peaks of 8.4 at 3.3 eV and 5.0 at 6.8 eV.", "Sunlight (AM1.5G) offers 5.6 mA/cm² above the band gap of 2.56 eV, of which a film 500 nm thick on a mirror, with no reflection at its front, absorbs 1.2 by direct transitions. With only the radiative loss of a perfect absorber with that gap, a film's efficiency would be 2.5%. With so indirect a gap a real film also absorbs with a phonon's help, as silicon does, and could be far more efficient. That is as uncertain as the absorption near the edge.", "The shift exceeds the gap that it corrects, so the strength of the absorption near the edge is uncertain. Where that absorption is strong, the index is uncertain too, even at long wavelengths. In a magnet one shift for all transitions is crude, and those within an ion's own shell, which colour many such crystals, are missing. r²SCAN misplaces the f levels of La, so the transitions from or to them are unreliable.", "The remaining notes are on the crystal's structure and ground state.", "Without a U, the gap in r²SCAN of a compound with moments on an open d shell can be several times too narrow."]}, "run_times": {"this_property": ["HSE06 single point with band energies (38 atoms, 9 k-points, bands at 3 k-points, spin-polarised): 42 s on 32 vCPUs (Intel Xeon).", "r²SCAN single point with independent-particle optics, 2 runs (38 atoms, 100 k-points, spin-polarised): 2.0 min (1 k-point for the optics, 136 empty bands) and 56 min (198 empty bands, k·p interpolation between the k-points) on 16 vCPUs (Intel Xeon).", "Together these used 16 vCPU-hours."]}}